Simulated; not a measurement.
{"material": "amorphous Hf₀.₉Al₀.₁O₁.₉₅ on monolayer WSe₂", "family": "amorphous insulators on monolayer channels", "design": {"channel": "WSe2", "host": "Hf", "guest": "Al", "share": 0.1, "nitrogen": 0}, "what": "one cell of amorphous Hf₀.₉Al₀.₁O₁.₉₅", "formula": "Al4Hf31O68", "method": "Quenched from the melt with the learned potential PET-MAD, which also gave the vibrations, and relaxed with its cell in r²SCAN (our DFT code). The gap with vibrations is from one snapshot, so its difference from the gap at rest is noisy. A gap is at Γ. It passes over one filled level for every 20 anions, and up to as many empty ones that are spread over fewer than ten atoms. The optical permittivity is from r²SCAN in VASP.", "check_against_measurements": {"summary": "This method failed its check, against 20 barriers for holes by photoemission on MoS₂ and WS₂ of one or more layers. A change of insulator was 1.31 eV off (root mean square), where 0.5 was allowed and predicting no change gives 1.28. The values were 1.0 eV off, and the worst, one each of TiO₂ and ZnO, 2.5 eV. Three changes of channel on silica were 0.95 eV off, against 0.57. Six conduction edges by internal photoemission were from 0.4 eV too low to 1.4 eV too high. These figures are from before hydrogen was tethered to the anions in the melt. The channel's gap, which the barrier for electrons subtracts, is unchecked, as are the density, the permittivity and the bonds.", "properties": {}}, "caveats": ["By our own rule, a cell is partly crystallised if its cations' strongest Bragg peak is over half a perfect crystal's. Glassy ones have 0.15 to 0.4 of it, and some lie between.", "The hybrid's gaps of these glasses can miss those of real films by about 2 eV either way. Silica's is 9.9 eV against a measured 8.9 (Afanas'ev and Stesmans, 2000)."], "quench_ps": 14.1, "partly_crystallised": false, "density_g_cm3": 8.626, "optical_permittivity_zz": 4.134, "gap_ev": {"r2scan": 4.695, "hse06": 5.797, "dielectric_dependent_pbe0": 6.482, "dielectric_dependent_pbe0_with_vibrations": 6.07}, "cations": {"Al": {"anions_around": 4.75, "median_bond_angstrom": 1.837}, "Hf": {"anions_around": 6.419, "median_bond_angstrom": 2.112}}, "largest_force_left_ev_angstrom": 0.04, "structure_from_learned_potential": {"lattice_angstrom": [[10.914, 0.0, 0.0], [0.0, 10.914, 0.0], [0.0, 0.0, 10.914]], "sites_fractional": [["O", 0.6304, 0.6241, 0.4966], ["Hf", 0.9195, 0.5708, 0.6709], ["Hf", 0.4341, 0.7458, 0.6278], ["Hf", 0.2143, 0.8952, 0.0473], ["O", 0.8133, 0.3795, 0.8886], ["O", 0.3704, 0.8062, 0.1208], ["O", 0.6336, 0.1779, 0.0859], ["Hf", 0.9745, 0.107, 0.1161], ["Hf", 0.246, 0.214, 0.9902], ["Hf", 0.4518, 0.4439, 0.1836], ["O", 0.4125, 0.5384, 0.6459], ["O", 0.3826, 0.2878, 0.0978], ["Hf", 0.3439, 0.035, 0.7545], ["Hf", 0.8041, 0.2741, 0.7303], ["O", 0.1406, 0.3046, 0.8448], ["O", 0.7872, 0.8074, 0.434], ["O", 0.2436, 0.9362, 0.8658], ["O", 0.2072, 0.7165, 0.9679], ["Hf", 0.7174, 0.3138, 0.1837], ["O", 0.9503, 0.1592, 0.7436], ["Hf", 0.5565, 0.7861, 0.0897], ["Al", 0.996, 0.1331, 0.4114], ["O", 0.3542, 0.2114, 0.8318], ["O", 0.2417, 0.377, 0.6164], ["O", 0.0444, 0.901, 0.7017], ["O", 0.0054, 0.4438, 0.3208], ["O", 0.7489, 0.5787, 0.765], ["Hf", 0.7453, 0.9568, 0.331], ["O", 0.8807, 0.0254, 0.4617], ["Hf", 0.0262, 0.6341, 0.3401], ["O", 0.0978, 0.9724, 0.1757], ["O", 0.9077, 0.5774, 0.4798], ["Hf", 0.7044, 0.6577, 0.3346], ["O", 0.5485, 0.293, 0.2705], ["O", 0.8552, 0.7486, 0.6673], ["O", 0.989, 0.2621, 0.5116], ["O", 0.885, 0.2873, 0.1077], ["Hf", 0.9381, 0.6751, 0.0417], ["O", 0.6608, 0.8471, 0.9394], ["O", 0.31, 0.483, 0.9], ["O", 0.6739, 0.8146, 0.2292], ["O", 0.313, 0.0628, 0.0806], ["Hf", 0.3707, 0.3914, 0.7664], ["O", 0.5555, 0.6695, 0.7485], ["O", 0.0029, 0.8334, 0.9449], ["O", 0.6181, 0.4349, 0.0834], ["Al", 0.1313, 0.8961, 0.3167], ["O", 0.8545, 0.0139, 0.2091], ["O", 0.4746, 0.1089, 0.5814], ["Al", 0.3324, 0.6159, 0.9889], ["O", 0.5271, 0.6374, 0.2409], ["O", 0.2202, 0.1192, 0.6312], ["Hf", 0.3255, 0.702, 0.2824], ["O", 0.3773, 0.4301, 0.3438], ["O", 0.3158, 0.5627, 0.1428], ["O", 0.8928, 0.6857, 0.2233], ["O", 0.3889, 0.6785, 0.4607], ["O", 0.5956, 0.0568, 0.3365], ["O", 0.3507, 0.9148, 0.6086], ["Hf", 0.3167, 0.4988, 0.4908], ["O", 0.9747, 0.3967, 0.719], ["O", 0.5984, 0.8646, 0.6359], ["O", 0.1467, 0.7513, 0.2211], ["O", 0.7681, 0.6433, 0.0013], ["O", 0.5407, 0.9743, 0.094], ["Hf", 0.9974, 0.4087, 0.9203], ["Hf", 0.6064, 0.5098, 0.6327], ["Hf", 0.1028, 0.2603, 0.667], ["Hf", 0.9603, 0.9966, 0.8433], ["O", 0.3017, 0.7271, 0.7449], ["O", 0.6821, 0.1683, 0.8185], ["Hf", 0.7026, 0.778, 0.7674], ["Hf", 0.8618, 0.392, 0.4305], ["O", 0.8454, 0.0538, 0.978], ["Hf", 0.6499, 0.5212, 0.9238], ["O", 0.0206, 0.2066, 0.2709], ["Hf", 0.6263, 0.0466, 0.6786], ["O", 0.3847, 0.1474, 0.355], ["O", 0.1126, 0.3057, 0.0711], ["Hf", 0.3051, 0.0353, 0.4721], ["O", 0.7509, 0.4782, 0.2981], ["O", 0.1978, 0.5889, 0.3835], ["Hf", 0.1323, 0.7496, 0.7925], ["O", 0.5132, 0.0118, 0.825], ["O", 0.5555, 0.4127, 0.7996], ["O", 0.0868, 0.0817, 0.9632], ["O", 0.7625, 0.2533, 0.3595], ["O", 0.7749, 0.4148, 0.5988], ["O", 0.7066, 0.1813, 0.5829], ["Hf", 0.6597, 0.0416, 0.9602], ["O", 0.1234, 0.033, 0.4201], ["O", 0.7882, 0.9578, 0.7527], ["O", 0.9989, 0.5039, 0.0841], ["Hf", 0.5691, 0.2181, 0.4481], ["Hf", 0.4692, 0.1278, 0.1841], ["Al", 0.0156, 0.3597, 0.1863], ["O", 0.0424, 0.805, 0.425], ["O", 0.9959, 0.5912, 0.8664], ["O", 0.2937, 0.886, 0.3533], ["O", 0.5248, 0.3694, 0.5376], ["O", 0.5007, 0.6317, 0.9844], ["O", 0.0822, 0.6464, 0.6511], ["Hf", 0.9302, 0.8685, 0.5504]]}, "structure_after_r2scan": {"lattice_angstrom": [[10.829, -0.242, -0.25], [-0.242, 10.928, 0.159], [-0.25, 0.159, 10.959]], "sites_fractional": [["O", 0.616, 0.6086, 0.5076], ["Hf", 0.9185, 0.5703, 0.6625], ["Hf", 0.4326, 0.7356, 0.6453], ["Hf", 0.2013, 0.8957, 0.0493], ["O", 0.904, 0.3213, 0.8985], ["O", 0.3639, 0.8134, 0.1227], ["O", 0.6271, 0.191, 0.0873], ["Hf", 0.9833, 0.1265, 0.1118], ["Hf", 0.2494, 0.2057, 0.9863], ["Hf", 0.4437, 0.4484, 0.1836], ["O", 0.4083, 0.5344, 0.6496], ["O", 0.3765, 0.2909, 0.1014], ["Hf", 0.3491, 0.0352, 0.7554], ["Hf", 0.8157, 0.2911, 0.7407], ["O", 0.1634, 0.2916, 0.8208], ["O", 0.7727, 0.8018, 0.448], ["O", 0.2437, 0.9311, 0.8642], ["O", 0.1869, 0.7151, 0.9733], ["Hf", 0.7123, 0.3279, 0.1887], ["O", 0.9525, 0.1576, 0.7301], ["Hf", 0.549, 0.7968, 0.1007], ["Al", 0.9883, 0.1234, 0.3842], ["O", 0.3625, 0.2044, 0.8394], ["O", 0.2321, 0.3775, 0.6022], ["O", 0.0324, 0.912, 0.7069], ["O", 0.9971, 0.453, 0.3041], ["O", 0.7446, 0.4693, 0.7836], ["Hf", 0.7539, 0.9573, 0.3406], ["O", 0.8901, 0.0083, 0.4795], ["Hf", 0.0211, 0.6406, 0.32], ["O", 0.0904, 0.9774, 0.1691], ["O", 0.9108, 0.5872, 0.4687], ["Hf", 0.6878, 0.6554, 0.3518], ["O", 0.5438, 0.2957, 0.2737], ["O", 0.8308, 0.7285, 0.681], ["O", 0.988, 0.2535, 0.488], ["O", 0.8757, 0.2932, 0.1309], ["Hf", 0.9523, 0.6704, 0.0152], ["O", 0.6546, 0.8573, 0.9591], ["O", 0.27, 0.4845, 0.8979], ["O", 0.6876, 0.8168, 0.2319], ["O", 0.3146, 0.0597, 0.0835], ["Hf", 0.3399, 0.388, 0.7686], ["O", 0.5814, 0.6463, 0.7616], ["O", 0.0078, 0.8403, 0.9387], ["O", 0.6109, 0.4533, 0.0866], ["Al", 0.1271, 0.9021, 0.3107], ["O", 0.8832, 0.0544, 0.2546], ["O", 0.4741, 0.0917, 0.5869], ["Al", 0.3168, 0.6205, 0.9807], ["O", 0.5175, 0.6522, 0.2494], ["O", 0.2263, 0.118, 0.6269], ["Hf", 0.3223, 0.7081, 0.2836], ["O", 0.3874, 0.444, 0.3481], ["O", 0.3093, 0.5639, 0.1381], ["O", 0.9011, 0.6824, 0.1843], ["O", 0.3833, 0.6871, 0.471], ["O", 0.6061, 0.0539, 0.3462], ["O", 0.3339, 0.8987, 0.6209], ["Hf", 0.3144, 0.5025, 0.4868], ["O", 0.9954, 0.404, 0.6951], ["O", 0.5854, 0.859, 0.6652], ["O", 0.1466, 0.7609, 0.2114], ["O", 0.7775, 0.6543, 0.9391], ["O", 0.545, 0.9818, 0.1088], ["Hf", 0.0553, 0.4195, 0.8986], ["Hf", 0.6035, 0.4846, 0.6404], ["Hf", 0.0964, 0.2446, 0.6429], ["Hf", 0.9578, 0.0066, 0.8428], ["O", 0.3078, 0.7087, 0.7729], ["O", 0.6929, 0.1747, 0.8221], ["Hf", 0.7077, 0.7849, 0.7977], ["Hf", 0.8689, 0.3941, 0.4263], ["O", 0.8478, 0.0497, 0.9932], ["Hf", 0.623, 0.5312, 0.9186], ["O", 0.0537, 0.2212, 0.262], ["Hf", 0.632, 0.0478, 0.6876], ["O", 0.3932, 0.1381, 0.3598], ["O", 0.1105, 0.2996, 0.0551], ["Hf", 0.3045, 0.026, 0.4764], ["O", 0.7415, 0.4889, 0.3033], ["O", 0.1941, 0.5909, 0.3742], ["Hf", 0.1367, 0.766, 0.7894], ["O", 0.5181, 0.0176, 0.8341], ["O", 0.5187, 0.4121, 0.8198], ["O", 0.093, 0.0813, 0.9621], ["O", 0.7562, 0.2608, 0.3634], ["O", 0.7809, 0.4207, 0.5825], ["O", 0.7101, 0.1789, 0.5861], ["Hf", 0.6594, 0.0535, 0.9716], ["O", 0.1253, 0.0345, 0.4106], ["O", 0.7843, 0.9572, 0.7691], ["O", 0.0197, 0.5041, 0.0629], ["Hf", 0.572, 0.2129, 0.4506], ["Hf", 0.4688, 0.1291, 0.1894], ["Al", 0.0231, 0.3684, 0.1745], ["O", 0.0254, 0.8093, 0.4015], ["O", 0.0107, 0.6006, 0.838], ["O", 0.2902, 0.8852, 0.3551], ["O", 0.5166, 0.3494, 0.5517], ["O", 0.4859, 0.6439, 0.9858], ["O", 0.0608, 0.695, 0.6285], ["Hf", 0.9352, 0.8412, 0.5535]]}, "run_times": ["r²SCAN and HSE06 on the channel in our DFT code, 2 runs (3 to 12 atoms): 24 to 45 s each on 16 vCPUs (AMD EPYC, Intel Xeon).", "melt, quench and vibrations of the glass with PET-MAD, 6 runs (103 atoms): 2,058 to 2,235 s each on 4 vCPUs (AMD EPYC).", "r²SCAN relaxation of the glass in our DFT code, 6 runs (103 atoms): 117 to 565 s each on 16 vCPUs (AMD EPYC, Intel Xeon).", "levels of the glass in our DFT code, once with HSE06 and twice with dielectric-dependent PBE0, 6 runs (103 atoms): 446 to 1,844 s each on 16 vCPUs (AMD EPYC, Intel Xeon).", "melt and quench of the film with PET-MAD, 16 runs (130 atoms): 1,021 to 3,167 s each on 4 vCPUs (AMD EPYC, Intel Xeon).", "relaxation of the sheet on the film with PET-MAD and D3, 16 runs (166 atoms): 396 to 770 s each on 4 vCPUs (AMD EPYC, Intel Xeon).", "r²SCAN+rVV10 relaxation of the stack in our DFT code, 16 runs (166 atoms): 118 to 363 s each on 16 vCPUs (AMD EPYC, Intel Xeon)."]}